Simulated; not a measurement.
{"formula": "Li4WO5", "space_group": "P-1", "property": "orbital make-up of the electronic states", "method": {"name": "r²SCAN, with Löwdin's projections of the states", "program": "our DFT code", "known_error": "In our tests on 61 crystals, our DFT code and VASP agreed within 0.05 eV on a centre and 1 point on a share nine times in ten, but another choice of orbitals often changes a share by 10 to 60% of itself, and typically moves a centre by 0.1 eV, or by 0.3 for an early metal's d and 0.7 for a metal's p."}, "notes": ["Our DFT code projects the states on free atoms' orbitals, made orthogonal by Löwdin's method, and our own script averages over energy, so counts and shares are approximate.", "A shell's centre is the mean energy of the middle 80% of its filled states, over all its element's atoms, and its marks are the means around their 10% and 90% points. Its count includes its share of the bonds, so a formally empty shell has one too.", "What a shell has below the lowest energy that is counted, as in the 2s bands of N, O and F, is left out, so its count can be short.", "Energies are from the valence-band top, and states are counted down to −12 eV. A shell may have gaps between its marks, so its centre is a mean and needn't be a level. Weight in a distant band can pull a mark far out, and the centre too.", "The shares of the highest filled and the lowest empty state are means over any states that are degenerate with them. Those within 0.3 eV can differ, since a flatter band nearby can outweigh that state.", "The rest of the states lies in shells that aren't named, such as most elements' outer s, or in no orbital, as between the atoms. Most metals' empty p shells aren't projected on, so their neighbours' counts and shares take in part of that weight.", "These states are calculated without spin–orbit coupling, which would split W 5d.", "The remaining notes are on the crystal's structure and ground state.", "In a wide-gap oxide of Ti, V, Nb, Ta, Mo or W, the gap in r²SCAN is typically 0 to 15% below the measured edge of absorption, by our tests."], "caution": "The crystal's structure or ground state is in some doubt; see the notes after the results.", "values": {"filled_shells": {"W 5d": {"electrons_per_atom": 3.1, "centre_eV": -4.15, "lower_mark_eV": -4.9, "upper_mark_eV": -2.7}, "O 2p": {"electrons_per_atom": 5.1, "centre_eV": -2.02, "lower_mark_eV": -4.5, "upper_mark_eV": -0.3}}, "shares_within_0.3_eV_of_the_valence_band_top_percent": {"O 2p": 98, "the rest": 2}, "shares_within_0.3_eV_of_the_conduction_band_bottom_percent": {"W 5d": 65, "O 2p": 29, "the rest": 6}, "shares_of_the_highest_filled_state_percent": {"O 2p": 99, "the rest": 1}, "shares_of_the_lowest_empty_state_percent": {"W 5d": 68, "O 2p": 25, "the rest": 7}}, "structure": {"cell": {"a": 5.059, "b": 5.094, "c": 7.703, "alpha": 108.5, "beta": 101.8, "gamma": 101.29}, "sites": [["Li", "1a", 0, 0, 0], ["Li", "1f", 0.5, 0, 0.5], ["Li", "2i", 0.0703, 0.1929, 0.6977], ["Li", "2i", 0.1945, 0.3846, 0.3893], ["Li", "2i", 0.2788, 0.5965, 0.0982], ["W", "2i", 0.3917, 0.7795, 0.7821], ["O", "2i", 0.0737, 0.6094, 0.8451], ["O", "2i", 0.1663, 0.8118, 0.5722], ["O", "2i", 0.2779, 0.0107, 0.249], ["O", "2i", 0.3684, 0.1752, 0.9583], ["O", "2i", 0.4494, 0.4313, 0.664]], "relaxed_in": "r²SCAN", "starting_structure": "a calculated one from the Open Quantum Materials Database"}, "ground_state": {"method": "r²SCAN", "program": "our DFT code", "energy_above_hull_meV_per_atom": 0, "magnetic_order": "none"}, "notes_on_the_results": {"notes": ["The remaining notes are on the crystal's structure and ground state.", "Learned potentials relaxed some other structures of this formula and put them higher, and DFT didn't calculate them, so one may still be lower."]}, "run_times": {"this_property": ["Our DFT code, r²SCAN single point with density of states (20 atoms, 144 k-points, 1,152-point k-mesh for the density of states): 45 s on 16 vCPUs (AMD EPYC)."]}}